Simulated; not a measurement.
{"formula": "LaScGe2O7", "space_group": "C2", "property": "band gap", "method": {"name": "HSE06, without phonons or spin–orbit coupling, but for the values that name the coupling", "program": "dft"}, "structure": {"cell": {"a": 7.082, "b": 8.912, "c": 4.857, "beta": 100.08}, "sites": [["La", "2a", 0, 0, 0], ["Sc", "2a", 0, 0.5963, 0], ["Ge", "4c", 0.2228, 0.2788, 0.4229], ["O", "2b", 0, 0.2075, 0.5], ["O", "4c", 0.115, 0.7853, 0.2654], ["O", "4c", 0.1969, 0.4443, 0.228], ["O", "4c", 0.2242, 0.6298, 0.7859]], "relaxed_in": "r²SCAN", "starting_structure": "a calculated one from the Alexandria database"}, "values": {"band_gap_eV": 5.77, "gap_type": "direct", "valence_top_at": "Γ", "conduction_bottom_at": "Γ", "least_direct_gap_eV": 5.77, "band_gap_with_spin_orbit_eV": 5.77}, "ground_state": {"method": "r²SCAN", "program": "dft", "energy_above_hull_meV_per_atom": 10, "band_gap_eV": 4.66, "magnetic_order": "none"}, "notes_on_the_results": {"notes": ["Spin–orbit coupling doesn't change the gap in r²SCAN on this structure, and so is taken not to change HSE06's."], "on_the_method": {"known_error": "In our tests on crystals other than halides to which it gave 4 to 6 eV, HSE06 missed 14 measured band gaps by 0.4 eV on average, nearly always too narrow, and 28 edges of absorption by as much, either way."}}, "run_times": {"this_property": ["HSE06 single point with band energies (11 atoms, 36 k-points, bands at 4 k-points): 15 s on 16 vCPUs (AMD EPYC).", "r²SCAN+SOC single point with band energies (11 atoms, 75 k-points, with a search for the band edges over many further k-points): 32 s on 16 vCPUs (AMD EPYC).", "Together these used 13 vCPU-minutes.", "Of these, the runs added for a study of the band edges with spin–orbit coupling (methods run: r²SCAN+SOC) used 8.5 vCPU-minutes.", "A calculation may also rest on runs that weren't added for it."]}}